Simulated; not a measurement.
{"formula": "Cu2MgGeTe4", "space_group": "I-42m", "property": "point defect", "of": {"defect": "Ge on Mg's site"}, "method": {"name": "HSE06 supercell at one k-point, with the atoms held where r²SCAN+rVV10 left them after a search in PBEsol, and corrected for its size", "program": "VASP 6.6.1, with our DFT code for the band gap and the permittivities, our DFT code for the step to the valence-band top, and pydefect 0.10.1 for the correction", "known_error": "This sort of defect wasn't checked systematically, but donors' levels deeper than 0.1 eV were 0.3 eV from measured ones on average, and anion vacancies' 0.5 eV. Any check of this hybrid's levels against measurement, here or in the notes, used r²SCAN's step from the supercell's highest filled level to the valence-band top. None was repeated with the hybrid's own step, which is used here. That step is calculated in our DFT code, and is taken to be the same in VASP."}, "notes": ["Charges from +2 to 0 were calculated, in a supercell of 48 atoms whose images lie 11.4 Å apart. There, at one mean-value k-point, away from Γ, VASP relaxed eleven defect structures with PBEsol, and then, with r²SCAN+rVV10, the best at each charge that the defect held. A relaxation stops, often at its first step in the second functional, once it is predicted to gain under 4 meV more in the first or 8 meV in the second, and that gain is counted. One that runs out of steps may have up to 50 meV left. The size correction (after Kumagai and Oba) uses a static permittivity of 11.1 to 12.3 by axis, from our DFT code's perturbation theory with r²SCAN. That functional gives this crystal a direct gap of only 0.43 eV, so the permittivity is a rough one, from a coarse k-mesh that avoids the points of high symmetry.", "Only the nearest neighbours are listed, so longer bonds may be left out.", "The remaining notes are on the crystal's structure and ground state.", "The ground state's two gaps alone don't show whether spin–orbit coupling has inverted the bands.", "r²SCAN+rVV10 puts Cu's and Ag's filled d levels too high, so such a compound's gap is typically 0.6 to 1.1 eV too narrow, and can close.", "With spin–orbit coupling a gap in r²SCAN+rVV10 is usually too narrow, unless the bands are inverted, so it needn't be nearer the real one than the gap without."], "caution": "Some of these results are doubtful; see the notes after them.", "structure": {"cell": {"a": 6.142, "c": 11.887}, "sites": [["Cu", "4d", 0, 0.5, 0.25], ["Mg", "2a", 0, 0, 0], ["Ge", "2b", 0, 0, 0.5], ["Te", "8i", 0.2379, 0.2379, 0.3636]], "relaxed_in": "r²SCAN+rVV10", "starting_structure": "a calculated one from the Alexandria database"}, "values": {"host_band_gap_eV": 0.88, "stable_charges": [1, 0], "further_charges_may_be_stable": true, "transition_levels": [{"charges": "+1/0", "above_valence_band_eV": 0.25, "below_conduction_band_eV": 0.63}]}, "ground_state": {"method": "r²SCAN+rVV10", "program": "our DFT code", "energy_above_hull_meV_per_atom": 31, "magnetic_order": "none"}, "notes_on_the_results": {"notes": ["VASP then ran HSE06 on three of the defect's structures and on the perfect cell, with the atoms held. Those are the states that were stable in r²SCAN or might become so, and the hybrid hasn't tested any other charge. The valence-band top is the perfect cell's highest level, moved by HSE06's own step from its k-point to the true top, and the gap of 0.9 eV is HSE06's by our DFT code. These values leave out spin–orbit coupling, which narrows the ground state's gap by 0.15 eV. The step from the perfect cell's highest filled level to the valence-band top is 0.20 eV, by two HSE06 runs in our DFT code on r²SCAN+rVV10's structures: the perfect supercell at its one k-point, and the crystal's own cell on a k-mesh. Having only one k-point shifts that level, usually downwards through the exact exchange, and counting the step from it cancels that error.", "As the Fermi level rises through the gap, the defect's charge goes from +1 to 0. (+1/0) lies 0.25 eV above the valence-band top and 0.63 eV below the conduction-band bottom. No negative state was found to be stable in the gap.", "Counting from the valence-band top, the study from r²SCAN+rVV10's energies, in the same gap, has (+2/+1) at 0.12 eV; (+1/0) at 0.38 eV.", "At a charge of +1, with one unpaired electron and 71% of the atoms' spin on four Te and one Ge, it has 4 Te at 2.79 Å, where Mg had 4 Te at 2.79 Å. At a charge of 0, it has 4 Te at 2.83 to 2.86 Å, where Mg had 4 Te at 2.79 Å.", "No run was made at a negative charge, since the search stops where PBEsol shows no level of the defect's own for more electrons, so such a state isn't ruled out. Not every starting structure settled in the search for a distortion that traps an electron at a charge of +2, so a lower state at a charge of +1 may have been missed."]}, "run_times": {"this_property": ["Our DFT code, r²SCAN single point, 2 runs (8 atoms): 12 s (75 k-points) and 17 s (200 k-points) on 4 vCPUs (Intel Xeon 6975P-C).", "Our DFT code, r²SCAN single point with band energies, 3 runs (8 atoms): from 18 s (75 k-points, bands at 4 k-points) to 72 s (5×5×5 k-mesh, bands at 70 k-points) on 4 vCPUs, summing to 1.9 min.", "Our DFT code, HSE06 single point with band energies (8 atoms, 75 k-points, bands at 2 k-points): 58 s on 16 vCPUs (AMD EPYC).", "Our DFT code, HSE06 single point (8 atoms, 75 k-points): 30 s on 16 vCPUs (AMD EPYC).", "Our DFT code, r²SCAN DFPT permittivity and Born charges with their ground state (8 atoms, 32 k-points): 7.1 min on 4 vCPUs (Intel Xeon 6975P-C).", "Our DFT code, r²SCAN DFPT Γ-point phonons with their ground state (8 atoms, 32 k-points): 16 min on 4 vCPUs (AMD EPYC 9R45).", "pydefect, finite-size charge corrections, 10 runs: 2 s each on 4 vCPUs (AMD EPYC), summing to 20 s.", "Our DFT code, HSE06 single point of the perfect supercell for the step to the valence-band top (48 atoms, 1 k-point): 77 s on 16 vCPUs (Intel Xeon).", "Our DFT code, HSE06 single point with band edges for the step to the valence-band top (8 atoms, 125 k-points): 2.6 min on 16 vCPUs (Intel Xeon).", "Its runs, timed or not, include those on the perfect crystal, and the semilocal search for the defect's structures."]}}